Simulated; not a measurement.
{"formula": "Rb2BaCr2O8", "space_group": "R-3m", "property": "point defect", "of": {"defect": "Ba vacancy"}, "method": {"name": "r²SCAN supercell at one k-point, searched from several starting structures in PBEsol, corrected for its size, and set against HSE06's band edges", "program": "VASP 6.6.1, with our DFT code for the band edges and the permittivity, and pydefect 0.10.1 for the correction"}, "notes": ["The remaining notes are on the crystal's structure and ground state.", "In a chromate or an alkali metal's vanadate, the gap in r²SCAN can be too wide, as four were by 15 to 23% in our tests."], "caution": "Some of these results are doubtful; see the notes after them.", "values": {"stable_charges": null, "transition_levels": null, "formation_energy_with_fermi_level_at_valence_band_top_eV": null, "formation_energy_with_fermi_level_in_mid_gap_eV": null}, "structure": {"cell": {"a": 5.788, "c": 22.318}, "sites": [["Rb", "6c", 0, 0, 0.2007], ["Ba", "3a", 0, 0, 0], ["Cr", "6c", 0, 0, 0.4027], ["O", "6c", 0, 0, 0.3295], ["O", "18h", 0.1548, 0.8452, 0.5731]], "relaxed_in": "r²SCAN", "starting_structure": "a calculated one from the Materials Cloud three-dimensional crystals database, as copied in the data set Massive Atomic Diversity"}, "ground_state": {"method": "r²SCAN", "program": "our DFT code", "energy_above_hull_meV_per_atom": 0, "magnetic_order": "none"}, "notes_on_the_results": {"notes": ["Charges from +2 to −2 were calculated, in a supercell of 52 atoms whose images lie 10.0 Å apart. There, at one mean-value k-point, away from Γ, VASP relaxed 24 defect structures with PBEsol, and then, with r²SCAN, the best at each charge that the defect held. A relaxation stops, often at its first step in the second functional, once it is predicted to gain under 4 meV more in the first or 8 meV in the second, and that gain is counted. One that runs out of steps may have up to 50 meV left. The size correction (after Kumagai and Oba) uses a static permittivity taken as 6 to 42 by axis. In our DFT code's perturbation theory with r²SCAN a polar vibration is too near zero in frequency to fix the permittivity, and that vibration is taken as real and very soft.", "The band edges are HSE06's, by our DFT code, 4.5 eV apart. Aligned by the mean electrostatic potential, HSE06's valence-band top lies 0.69 eV below r²SCAN's, and its conduction-band bottom 0.49 eV above r²SCAN's, whose gap is 3.29 eV with the supercell's settings. Unless it is said below, a deep level stays put while those edges move, so its depth changes by that edge's shift.", "The defect's levels aren't settled, since at a charge of +2 and 0 the whole cell rearranged. Started from the same rearrangement, the perfect supercell gains nothing that matters in PBEsol, so the rearrangement is the defect's own, and reaches too far for this cell.", "The study goes on without counting those runs of the defect, so none of the numbers below is settled. As the Fermi level rises through the gap, the defect's charge goes from 0 to −1, then −2. (0/−1) isn't settled: at a charge of 0, a state that holds its hole may be missing. (−1/−2) lies 1.63 eV above the valence-band top and 2.84 eV below the conduction-band bottom: its hole traps itself on and around one O (one with 1 Cr and 3 Rb neighbours). That comes from the closed shell's own orbital, counted from the band edge, which avoids the self-interaction that spreads such a carrier. This level moves with that edge, so HSE06's shift is no part of its depth. It isn't known whether the defect can turn positive.", "At a charge of −2, its 12 nearest O (at first 2.75 to 3.34 Å away) move by up to 0.2 Å outwards. At a charge of −1 the defect has the trapped hole. 44% of its orbital is on one O, with 48% in all on two more O nearby. The first O's bond to Cr, of 1.62 Å, lengthens by 0.03 Å, and its 3 bonds to Rb, of 2.97 Å, lengthen by between 0.05 and 0.10 Å.", "Formation energy, not settled: 2.90 eV with the Fermi level in mid-gap (5.65 eV or less at the valence-band top and −1.57 eV at the conduction-band bottom), under the conditions of growth that favour the defect most, with a chemical potential, counted from the element at 0 K, of −6.84 eV for Ba, in equilibrium with O₂ gas at 1000 K and 1 bar, solid Rb₂CrO₄ from the Materials Project and solid Cr₂O₃ from the Materials Project. Under the conditions that favour it least, it costs 2.74 eV more. Where the energy is below zero, the defect would form until it had moved the Fermi level.", "At a charge of −1 the defect can capture an electron from the conduction-band bottom, which frees 2.84 eV. Its luminescence isn't settled, since its levels aren't, so these numbers are only for information. The atoms then move, by 5.2 amu^½ Å in mass-weighted distance, and give 0.74 eV to phonons, so the emission peaks at 2.10 eV. Of that relaxation, 0.29 eV is the correction for the cell's size, mostly for the ions' polarisation beyond it. The motion and its forces are only those within the cell. By the forces that set off that motion, the phonons' mean energy is 61 meV, and so the Huang–Rhys factor is 12. That makes the band 0.50 eV wide at half its height in the cold, and 0.55 eV at 300 K. The two states' parabolas cross 1.5 eV up, which is the classical barrier to capture without light. Any error in HSE06's gap passes into these energies.", "At a charge of +2, +1 and 0 at least one starting structure didn't settle, or rearranged the whole cell, and is left out. At a charge of 0 or above, the vacancy's holes can bond the anions around it in many ways. So further starting structures brought those anions together, or moved one towards the empty site. The most promising new structures, if any, were also relaxed in r²SCAN, and count where it finds them clearly lower. A still lower one isn't ruled out.", "These further numbers aren't settled. A state at a charge of 0 isn't counted, since this method can't put a further, loosely held hole on the same footing as the trapped first one. States at a charge of +2 and 0 aren't counted, since the whole cell rearranged. If they are counted, then by r²SCAN's own states, at +2, +1, 0, −1 and −2, without the trapped one, the metastable (0/−1) lies 0.98 eV above the valence-band top, (+2/−2) lies 1.75 eV above the valence-band top and the uncounted state at a charge of 0 misses being stable by 1.53 eV."], "on_the_method": {"known_error": "This sort of defect wasn't checked systematically, but donors' levels deeper than 0.1 eV were 0.4 eV from measured ones on average, and anion vacancies' 0.6 eV; formation energies were 0.5 eV off for Schottky and Frenkel pairs, nearly all in halides, and a like calculation of neutral oxygen vacancies was 0.8 eV off."}}, "run_times": {"this_property": ["Our DFT code, r²SCAN single point (13 atoms, 49 k-points): 7 s on 4 vCPUs (AMD EPYC).", "Our DFT code, HSE06 single point with band energies (13 atoms, 25 k-points, bands at 3 k-points): 34 s on 16 vCPUs (AMD EPYC).", "Our DFT code, r²SCAN single point with band energies (13 atoms, 108 k-points, bands at 4 k-points): 9 s on 4 vCPUs (AMD EPYC).", "Our DFT code, r²SCAN DFPT Γ-point phonons, permittivity and Born charges with their ground state (13 atoms, 49 k-points, further k-points of its own for the field's response): 21 s on 16 vCPUs (AMD EPYC).", "pydefect, finite-size charge corrections, 27 runs: 2 to 5 s each on 4 vCPUs, summing to 71 s.", "Its runs, timed or not, include those on the perfect crystal, and any on an element, but not those behind its hull of competing phases."]}}